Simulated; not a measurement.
{"formula": "Fe2Ni9Sn", "space_group": "P4/mmm", "property": "relaxed structure and formation energy", "method": {"name": "r²SCAN", "program": "dft", "known_error": "On magnetic metals in our tests, it missed measured formation enthalpies by 0.08 eV per atom and volumes by 2% on average. Its competing phases and elements may have used any of our builds. Put on one zero, their energies agreed within 0.13 meV per atom in nine of ten, but about one magnetic run in fifty ended in another state."}, "notes": ["A learned potential took the relaxation's first steps, and DFT finished it. No distortion of lower symmetry was looked for, except any that an order of spins or orbitals brings, so the crystal may be unstable against one.", "The values with spin–orbit coupling rest on a further run, with no atom moved and the spins started along c. All the others leave it out.", "The hull is built from a list of measured and predicted phases of these elements, in the same method. Most of those were relaxed by a learned potential and then loosely by DFT, which in a few left the potential's cell as it was.", "In our tests the cohesive energies of 22 transition metals missed by 0.4 eV per atom on average, and a compound carries its elements' errors in proportion.", "The states at the Fermi level are averaged over about 0.1 eV.", "A label such as Ni1 counts that element's sites, in the structure's order.", "Our list of phases has no other structure of this formula, so none was compared.", "r²SCAN puts the magnetic metals Cr, Fe and Co too low in energy beside many of their compounds, so one that has been made can seem unstable, most of all where that element is among its competing phases. In our tests, the formation energies of CoSb, Co₂P, Zr₂Co, HfCo₂, FeGe, FeSi and Cr₃Si lay about 0.1 to 0.2 eV per atom above measured ones, but those of Pt's alloys with Cr or Fe (CrPt₃, FePt, FePt₃ and Fe₃Pt) lay about as far below. r²SCAN puts grey tin, the reference for Sn, about 0.1 eV per atom too far below white tin, the metal (against the real difference in Mehl et al., arXiv:2010.07168). So a metal's formation energy can be about 0.1 eV too high for each Sn atom, as our fit to measured intermetallics also finds, with a wide scatter. That changes its energy above the hull only where elemental Sn is a competing phase.", "r²SCAN can give a metal moments that are too large, or that the real one lacks, and can choose the wrong order."], "caution": "Some of these results are doubtful; see the notes after them.", "values": {"formation_energy_eV_per_atom": -0.114, "energy_above_hull_meV_per_atom": 18, "cohesive_energy_eV_per_atom": 4.65, "band_gap_eV": 0.0, "states_at_fermi_level_per_eV_per_atom": 0.54, "unenhanced_sommerfeld_coefficient_mJ_per_K2_per_mol_of_atoms": 1.27, "density_g_per_cm3": 9.17, "volume_Å3_per_atom": 11.45, "magnetic_order": "ferromagnetic", "kind_of_order_is_decided_in_this_method": false, "net_moment_μB_per_formula_unit": 11.48, "formation_energy_with_spin_orbit_eV_per_atom": -0.113, "band_gap_with_spin_orbit_eV": 0.0, "states_at_fermi_level_with_spin_orbit_per_eV_per_atom": 0.56, "dimensions_of_bonding": 3, "is_polar": false, "nearest_neighbours_Å": {"Fe–Ni": 2.46, "Ni–Ni": 2.46, "Ni–Sn": 2.54}, "neighbours": {"Fe": "12 Ni (4 at 2.46, 4 at 2.48 and 4 at 2.54 Å) [cuboctahedron]", "Ni1": "4 Sn at 2.54 Å and 8 Ni at 2.64 Å [cuboctahedron]", "Ni2": "4 Fe at 2.48 Å and 8 Ni (4 at 2.48 and 4 at 2.54 Å) [cuboctahedron]", "Ni3": "8 Ni (4 at 2.46 and 4 at 2.48 Å) and 4 Fe at 2.54 Å [cuboctahedron]", "Ni4": "8 Ni (2 at 2.46, 4 at 2.54 and 2 at 2.64 Å), 2 Fe at 2.46 Å and 2 Sn at 2.64 Å [cuboctahedron]", "Sn": "12 Ni (4 at 2.54 and 8 at 2.64 Å) [cuboctahedron]"}, "shortest_distances_of_other_pairs_Å": {"Fe–Fe": 3.43, "Sn–Sn": 3.59, "Fe–Sn": 3.62}, "lowest_mixture_of_other_formulas": [{"formula": "FeNi3", "space_group": "Pm-3m", "share_of_atoms": 0.567, "formation_energy_eV_per_atom": -0.13, "structure_is_from": "the Materials Project"}, {"formula": "FeNi8", "space_group": "I4/mmm", "share_of_atoms": 0.225, "formation_energy_eV_per_atom": -0.06, "structure_is_from": "Alexandria"}, {"formula": "Ni3Sn2", "space_group": "Pnma", "share_of_atoms": 0.208, "formation_energy_eV_per_atom": -0.215, "structure_is_from": "the Materials Project"}], "energy_above_that_mixture_meV_per_atom": 18}, "structure": {"cell": {"a": 3.587, "c": 10.673}, "sites": [["Fe", "2g", 0, 0, 0.3394], ["Ni", "1c", 0.5, 0.5, 0], ["Ni", "2e", 0, 0.5, 0.5], ["Ni", "2h", 0.5, 0.5, 0.3389], ["Ni", "4i", 0, 0.5, 0.1811], ["Sn", "1a", 0, 0, 0]], "relaxed_in": "r²SCAN", "before_relaxation": {"source": "a calculated one from the Alexandria database", "space_group": "P4/mmm", "cell": {"a": 3.623, "c": 10.735}, "sites": [["Fe", "2g", 0, 0, 0.3396], ["Ni", "1c", 0.5, 0.5, 0], ["Ni", "2e", 0, 0.5, 0.5], ["Ni", "2h", 0.5, 0.5, 0.3396], ["Ni", "4i", 0, 0.5, 0.1815], ["Sn", "1a", 0, 0, 0]]}}, "notes_on_the_results": {"notes": ["The formation energy is relative to ferromagnetic bcc Fe, ferromagnetic fcc Ni and grey Sn.", "The relaxed crystal is itself among the listed phases, one from Alexandria.", "The magnetic order is undecided, since the lowest states are too close to rank with confidence."]}, "run_times": {"relaxation_and_ground_state": ["The learned potential PET-OMat, first guess at the structure, which DFT may not use (12 atoms): 10 s on 4 vCPUs (AMD EPYC).", "r²SCAN single point, 5 runs (12 atoms): from 11 s (256 k-points, light settings) to 26 s (256 k-points, spin-polarised, light settings) on 4 vCPUs (AMD EPYC), summing to 93 s.", "r²SCAN single point, 14 runs (spin-polarised): from 15 s (24 atoms, 128 k-points, light settings) to 58 s (48 atoms, 64 k-points, light settings) on 16 vCPUs, summing to 6.2 min.", "r²SCAN relaxation, 4 runs (spin-polarised): from 17 s (12 atoms, 288 k-points, 5 steps) to 40 s (24 atoms, 144 k-points, 4 steps) on 16 vCPUs (AMD EPYC), summing to 1.8 min.", "r²SCAN single point with band energies (12 atoms, 784 k-points, bands at 170 k-points, spin-polarised): 25 s on 16 vCPUs (AMD EPYC).", "r²SCAN single point with density of states (12 atoms, 128 k-points, 1,024-point k-mesh for the density of states, spin-polarised): 15 s on 16 vCPUs (AMD EPYC).", "r²SCAN+SOC single point with density of states (12 atoms, 128 k-points, 1,024-point k-mesh for the density of states): 43 s on 16 vCPUs (AMD EPYC).", "Together these used 2.6 vCPU-hours."]}}